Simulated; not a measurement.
{"formula": "KClO4", "space_group": "Pnma", "property": "relaxed structure and formation energy", "method": {"name": "r²SCAN", "program": "dft", "known_error": "On oxides and halides in our tests, it missed measured formation enthalpies by 0.07 eV per atom and volumes by 1% on average. Its competing phases and elements may have used one too. Put on one zero, their energies agreed within 0.13 meV per atom in nine of ten, but about one magnetic run in fifty ended in another state."}, "notes": ["A learned potential took the relaxation's first steps, and DFT finished it. No distortion of lower symmetry was looked for, except any that an order of spins or orbitals brings, so the crystal may be unstable against one.", "The hull is built from a list of measured and predicted phases of these elements, in the same method. Most of those were relaxed by a learned potential and then loosely by DFT, which in a few left the potential's cell as it was.", "A label such as O1 counts that element's sites, in the structure's order.", "The formation energy is relative to bcc K, Cl₂ molecules and O₂ molecules.", "The gap in r²SCAN is typically 20 to 30% too narrow, by our tests."], "values": {"formation_energy_eV_per_atom": -0.737, "energy_above_hull_meV_per_atom": 28, "cohesive_energy_eV_per_atom": 2.99, "band_gap_eV": 6.76, "gap_is_direct": false, "least_direct_gap_eV": 6.79, "density_g_per_cm3": 2.57, "volume_Å3_per_atom": 14.94, "magnetic_order": "none", "dimensions_of_bonding": 3, "is_polar": false, "nearest_neighbours_Å": {"Cl–O": 1.44, "K–O": 2.82}, "neighbours": {"K": "10 O at 2.82 to 3.11 Å [2 more O at 3.48 Å]", "Cl": "4 O (1 at 1.44 and 3 at 1.45 Å)", "O1": "1 Cl at 1.45 Å and 3 K (1 at 2.88 and 2 at 3.11 Å)", "O2": "1 Cl at 1.44 Å and 1 K at 2.82 Å", "O3": "1 Cl at 1.45 Å and 3 K (1 at 2.84, 1 at 2.86 and 1 at 2.96 Å)"}, "lowest_mixture_of_other_formulas": [{"formula": "O2", "space_group": "C2/m", "share_of_atoms": 0.667, "formation_energy_eV_per_atom": -0.028, "structure_is_from": "the Materials Project"}, {"formula": "KCl", "space_group": "Fm-3m", "share_of_atoms": 0.333, "formation_energy_eV_per_atom": -2.238, "structure_is_from": "the Materials Project"}], "energy_above_that_mixture_meV_per_atom": 28}, "measured": ["Measured at 120 K: a = 8.768 Å, b = 5.624 Å and c = 7.204 Å (Marabello et al., Acta Crystallographica A, 2004; COD 9011079). The relaxed volume is 0.9% larger. In the measured cell, the relaxed fractional coordinates put every atom within 0.02 Å of its measured place.", "The measured enthalpy of formation is −0.746 eV per atom, at 298 K, by bomb calorimetry of its decomposition, taken here to be of the form with space group Pnma (Johnson and Gilliland, Journal of Research of the National Bureau of Standards Section A: Physics and Chemistry, 1961).", "The measured heat capacity is 18.73 J/(K·mol of atoms), at 298 K (quoted by the CRC Handbook of Chemistry and Physics, 2000).", "The measured standard entropy is 25.17 J/(K·mol of atoms), at 298 K (quoted by the CRC Handbook of Chemistry and Physics, 2000).", "The measured linear thermal expansion is 51 × 10⁻⁶/K, at room temperature (quoted by Korabel'nikov, Physics of the Solid State, 2018).", "The measured elastic constants include C₁₁ = 28.4 GPa, C₁₂ = 17.9 GPa, C₁₃ = 10 GPa, C₃₃ = 37.2 GPa, C₄₄ = 6.2 GPa and C₆₆ = 11.4 GPa, by ultrasound (quoted by Korabel'nikov et al., Fizika Tverdogo Tela, 2016). In this crystal's measurements the axes have been renamed where needed, so that they should be the calculated cell's. The papers may name them otherwise.", "A measured enthalpy of formation is usually for about 298 K, and from the elements in their standard states. It includes zero-point motion and the heat that the compound and its elements take up from 0 K, which a calculated formation energy leaves out.", "Measured: band gap 6.0 eV (approximate value).", "Measured: density 2520 kg/m³ (298 K).", "Measured: density 2.52 g/cm³ (orthorhombic).", "Measured: formation enthalpy -433.5 kJ/mol (orthorhombic, 298 K).", "Measured: formation enthalpy -432.75 kJ/mol (298 K).", "Measured: formation enthalpy -434 kJ/mol, or -0.75 eV/atom (298 K).", "Measured: volume 14.80 Å³/atom (120 K, diffraction)."], "structure": {"cell": {"a": 8.788, "b": 5.636, "c": 7.238}, "sites": [["K", "4c", 0.1807, 0.25, 0.1593], ["Cl", "4c", 0.0701, 0.25, 0.6874], ["O", "4c", 0.1951, 0.25, 0.5571], ["O", "4c", 0.4264, 0.25, 0.9084], ["O", "8d", 0.0809, 0.0406, 0.8041]], "relaxed_in": "r²SCAN", "before_relaxation": {"source": "a measured one from the Crystallography Open Database", "space_group": "Pnma", "cell": {"a": 8.768, "b": 5.624, "c": 7.204}, "sites": [["K", "4c", 0.1804, 0.25, 0.1614], ["Cl", "4c", 0.0695, 0.25, 0.6884], ["O", "4c", 0.194, 0.25, 0.5571], ["O", "4c", 0.4254, 0.25, 0.9061], ["O", "8d", 0.0809, 0.0406, 0.8056]]}}, "notes_on_the_results": {"notes": ["Only estimates put some other structures of this formula higher, so one may still be lower. They rest partly on a stored DFT result in the DFT code's r²SCAN+rVV10, shifted by a fit to the scale of the DFT code's r²SCAN, and partly on structures that a learned potential relaxed, and DFT didn't. The nearest are in space groups I4_1/a, Cmcm and I-42m, and are estimated to lie about 20, 25 and 30 meV per atom higher.", "The relaxed crystal is itself among the listed phases, one from the Materials Project, and the Materials Project or the COD lists a sample in its space group.", "No moments survive from a start with parallel spins.", "The band gap is indirect, from a point near k = (0, 0, 0.33) to Γ. At their nearest, the two edges' k-points lie 0.29 Å⁻¹ apart. The least direct gap lies at Γ. Here k is in the reciprocal axes of the conventional cell."]}, "run_times": {"relaxation_and_ground_state": ["r²SCAN single point (24 atoms, 24 k-points, spin-polarised): 7 s on 16 vCPUs (Intel Xeon).", "r²SCAN single point (24 atoms, 120 k-points): 24 s on 4 vCPUs (Intel Xeon 6975P-C).", "r²SCAN relaxation (24 atoms, 24 k-points, 5 steps): 31 s on 4 vCPUs (Intel Xeon Platinum 8488C).", "r²SCAN single point with band energies, 2 runs (24 atoms, 24 k-points): 10 s (bands at 15 k-points) and 46 s (bands at 53 k-points) on 4 vCPUs.", "Together these used 9.3 vCPU-minutes."]}}